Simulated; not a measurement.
{"material": "amorphous Ge₃₅Sn₁₅Te₃₅Se₁₅", "nominal_atomic_percent": {"Ge": 35.0, "Se": 15.0, "Sn": 15.0, "Te": 35.0}, "how_its_cells_were_made": "A learned potential (a NEP) cooled 6 melts of about 100 atoms (starting temperature 1200 K) at 0.7 to 2.1 K/ps, under 0.3 GPa, and another, PET-MAD, annealed them. VASP, in r²SCAN+rVV10 without spin, then relaxed each glass's atoms and volume at 0 K. The melts were cooled under a load, which was chosen to bring six trial glasses near their measured densities. So fast a quench leaves more disorder than a real glass has, and the composition may really crystallise or unmix.", "cell": "Number 3 of 6. One cell's values scatter about the glass's.", "atoms_in_the_cell": {"Ge": 35, "Se": 15, "Sn": 15, "Te": 35}, "structure": {"method": "A learned potential's quench, last relaxed in r²SCAN+rVV10 by our DFT code.", "cubic_cell_side_angstrom": 14.42, "positions_angstrom": {"Ge": [[0.52, 4.6, 7.49], [9.9, 12.42, 13.56], [1.62, 8.99, 2.54], [10.84, 4.96, 10.32], [8.48, 8.07, 14.29], [0.33, 13.81, 9.33], [3.84, 11.82, 9.01], [5.44, 10.74, 0.23], [2.44, 9.76, 8.74], [9.14, 13.4, 6.68], [11.48, 6.49, 3.58], [6.42, 5.54, 12.22], [12.1, 6.86, 9.38], [4.23, 8.08, 2.78], [9.12, 4.18, 8.71], [3.88, 4.64, 3.4], [12.43, 0.45, 5.61], [5.92, 11.83, 7.59], [6.29, 8.82, 13.35], [13.49, 12.04, 7.67], [14.18, 9.61, 9.16], [5.63, 1.81, 2.91], [14.21, 1.29, 0.58], [0.04, 4.19, 11.45], [6.35, 8.94, 10.63], [7.3, 5.72, 7.99], [11.84, 8.13, 1.8], [7.05, 3.06, 11.9], [2.45, 7.47, 13.56], [13.12, 13.34, 13.12], [12.55, 5.8, 7.12], [6.32, 13.05, 14.37], [8.09, 1.25, 6.28], [10.74, 1.94, 12.92], [10.49, 5.52, 12.73]], "Se": [[13.62, 5.59, 4.1], [10.78, 13.99, 11.93], [2.46, 5.4, 6.19], [9.52, 11.66, 5.09], [5.4, 3.71, 1.53], [7.63, 6.68, 10.36], [5.48, 4.12, 8.0], [1.06, 6.99, 1.22], [11.94, 11.33, 14.2], [4.69, 11.79, 11.28], [2.45, 4.94, 12.95], [2.69, 13.83, 8.55], [7.88, 12.78, 8.65], [4.29, 2.52, 4.79], [10.37, 4.52, 2.78]], "Sn": [[12.83, 3.04, 3.7], [5.95, 1.48, 8.27], [8.06, 9.17, 4.73], [1.48, 7.46, 4.89], [1.94, 0.91, 4.1], [12.31, 12.5, 2.42], [13.35, 7.89, 13.83], [8.55, 4.57, 4.78], [3.55, 12.13, 3.86], [3.16, 2.58, 14.04], [2.65, 13.02, 12.84], [6.78, 13.62, 11.66], [11.71, 10.14, 6.39], [4.04, 4.71, 10.59], [4.83, 7.32, 7.04]], "Te": [[11.44, 13.87, 8.01], [2.83, 10.56, 0.01], [0.17, 2.09, 6.27], [5.89, 6.51, 4.25], [5.7, 13.27, 5.46], [13.27, 9.82, 3.22], [9.55, 9.41, 1.88], [8.59, 13.08, 1.31], [14.42, 7.18, 10.62], [10.26, 2.93, 6.63], [11.64, 1.19, 0.98], [4.85, 7.01, 0.41], [1.85, 3.24, 9.36], [10.38, 8.15, 12.48], [8.4, 1.92, 9.88], [4.5, 14.14, 1.65], [11.18, 9.37, 9.27], [5.72, 10.32, 2.83], [6.93, 9.4, 7.54], [8.15, 1.59, 3.63], [8.17, 1.8, 13.89], [12.77, 5.0, 13.9], [0.35, 11.89, 11.33], [0.56, 13.3, 1.31], [8.35, 11.05, 12.04], [13.91, 8.1, 6.8], [3.83, 7.97, 10.21], [14.26, 12.89, 5.18], [10.08, 7.13, 5.78], [3.11, 9.65, 6.1], [8.36, 5.4, 14.41], [0.58, 1.58, 12.52], [12.44, 2.99, 9.93], [4.73, 1.79, 11.52], [1.04, 3.04, 2.16]]}}, "density": {"method": "The volume that VASP's r²SCAN+rVV10 gave after the learned potential's quench.", "known_error": "It was about 4% under the measured density in 32 chalcogenide glasses and films.", "g_per_cm3": 5.52}, "thermal_conductivity": {"method": "Calculated by the harmonic theory of Allen and Feldman, in r²SCAN+rVV10 without spin, by our plane-wave PAW DFT code. That relaxed the cell's atoms again at its volume, to 0.003 eV/Å, and found its force constants by perturbation theory, at 300 eV and Γ. They were interpolated to 4×4×4 wavevectors, with the long-ranged forces of the Born charges. A mode's diffusivity sums its couplings to the others by the heat flux, and we gave that sum's delta function a Gaussian's standard deviation of 0.33 meV, which is four spacings of the lower half of the modes. The modes have Bose–Einstein statistics, and the structure is frozen at every temperature. Anharmonicity, the long free paths of sound waves, any electrons' heat and a film's interfaces are left out.", "known_error": "It usually reads low, and it failed its check on changes. For about 35 chalcogenide glasses and films at room temperature, it gave a median of about 0.75 of the measured value, and 0.6 to 1.15 for eight in ten. Most bulk selenides read about 0.7, as did Ge₂Sb₂Te₅, the best-measured film, while one laboratory's films and two Te-rich glasses mostly read high. It followed the changes among bulk Ge–Ga–Se glasses, but among like tellurides it did worse than assuming none. Other temperatures are unchecked, and many such glasses soften or crystallise below 600 K.", "at_300_k_w_per_m_k": 0.179, "along_x_y_and_z_at_300_k_w_per_m_k": [0.186, 0.179, 0.172], "by_temperature_w_per_m_k": {"100 K": 0.166, "150 K": 0.173, "200 K": 0.177, "250 K": 0.178, "300 K": 0.179, "400 K": 0.18, "500 K": 0.18, "600 K": 0.18}}, "dielectric_response": {"method": "Perturbation theory in r²SCAN+rVV10 by our DFT code, on one shifted k-point, with the ions' part from the harmonic modes at Γ. One soft mode can dominate that part in a cell.", "known_error": "These weren't checked against measurements, and defect levels in a quenched cell's gap can inflate them. In 99 chalcogenide cells the electronic constant was a median 6% above that of a method in VASP, and the static one 9%. In this cell, the program warned that the k-points may be too few for this response.", "electronic_dielectric_constant": 17.8, "static_dielectric_constant": 35.1, "mean_born_charges_e": {"Ge": 2.02, "Se": -2.61, "Sn": 3.44, "Te": -2.38}}, "notes_on_the_results": {"remarks": ["1 of the 6 melts showed Bragg peaks at first, and ended amorphous only when cooled again, faster."]}, "run_times": ["r²SCAN+rVV10 relaxation, perturbation theory with a field and Allen–Feldman sums in our DFT code (100 atoms): 1,073 s on 16 vCPUs (AMD EPYC)."]}